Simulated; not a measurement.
{"formula": "Mn2VBr6", "space_group": "C2/m", "property": "band gap", "method": {"name": "HSE06, without phonons or spin–orbit coupling", "program": "dft", "known_error": "In our tests on 44 magnetic insulators of 3d metals, HSE06 missed the measured gap, mostly an edge of absorption, by 0.7 eV on average, and was usually too wide."}, "notes": ["Whether the gap is direct is judged in the zone of the magnetic cell, which is twice as large as the crystal's primitive cell and folds its bands.", "Excitations within a partly filled d shell can absorb light far below this gap.", "The remaining notes are on the crystal's structure and ground state.", "r²SCAN+U+rVV10 can choose the wrong magnetic order, or give one to a crystal that really has none."], "structure": {"cell": {"a": 16.67, "b": 3.842, "c": 7.657, "beta": 103.36}, "sites": [["Mn", "4i", 0.3343, 0, 0.6692], ["V", "2a", 0, 0, 0], ["Br", "4i", 0.1635, 0, 0.0841], ["Br", "4i", 0.1677, 0, 0.5782], ["Br", "4i", 0.4998, 0, 0.7603]], "relaxed_in": "r²SCAN+U+rVV10 (U = 1.7 eV on Mn and 1 eV on V)", "starting_structure": "a calculated one from the Alexandria database"}, "values": {"band_gap_eV": 3.55, "gap_type": "direct", "least_direct_gap_eV": 3.55, "sizes_of_the_largest_moments_within_atomic_spheres_μB": {"Mn": 4.55, "V": 2.59}}, "ground_state": {"method": "r²SCAN+U+rVV10", "program": "dft", "energy_above_hull_meV_per_atom": 0, "band_gap_eV": 2.84, "magnetic_order": "antiferromagnetic"}, "notes_on_the_results": {"notes": ["The remaining notes are on the crystal's structure and ground state.", "In rougher runs, whose k-points may differ, another magnetic order lies only 1.9 meV per Mn or V atom above the one that is given, and has a gap in r²SCAN+U+rVV10 that is about 0.4 eV wider."]}, "run_times": {"this_property": ["HSE06 single point with band energies (18 atoms, 24 k-points, bands at 6 k-points, spin-polarised): 68 s on 32 vCPUs (Intel Xeon)."]}}